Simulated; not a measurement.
{"material": "amorphous W₅₈Ir₂₅Fe₁₇", "nominal_atomic_percent": {"Fe": 17.0, "Ir": 25.0, "W": 58.0}, "how_its_cells_were_made": "The learned potential PET-OMat-S 1.0 cooled 6 melts of about 100 atoms (starting temperature 2800 to 3200 K) at 22 to 68 K/ps, with its pressure corrected to DFT's, to 45% of their starting temperature, and then to 300 K in a few ps. VASP, in r²SCAN at one k-point, with collinear spin from a ferromagnetic start, then relaxed each glass's atoms and volume at 0 K. So fast a quench leaves more disorder than a real glass has, and the composition may really crystallise or unmix.", "cell": "Number 3 of 4. One cell's values scatter about the glass's.", "atoms_in_the_cell": {"Fe": 17, "Ir": 24, "W": 57}, "structure": {"method": "A learned potential's quench, relaxed in r²SCAN by VASP.", "cubic_cell_side_angstrom": 11.4, "positions_angstrom": {"Fe": [[8.1, 8.56, 9.11], [6.98, 10.29, 0.19], [4.88, 6.27, 1.18], [7.06, 9.38, 4.98], [4.43, 7.4, 10.53], [10.8, 2.51, 4.75], [6.63, 10.18, 2.67], [8.47, 7.38, 4.45], [7.07, 2.91, 3.51], [5.83, 10.67, 6.97], [3.24, 9.77, 10.11], [11.38, 0.8, 9.34], [7.58, 5.2, 4.62], [6.78, 8.54, 7.15], [5.33, 3.0, 5.18], [1.4, 6.1, 4.13], [1.36, 5.95, 1.57]], "Ir": [[3.81, 5.29, 5.63], [9.82, 10.43, 8.54], [2.31, 0.68, 10.55], [0.09, 2.15, 7.17], [10.92, 7.33, 0.2], [2.4, 5.15, 7.93], [8.23, 11.38, 6.32], [2.01, 1.67, 2.03], [1.08, 4.22, 5.79], [6.25, 4.7, 6.81], [3.03, 3.5, 3.98], [2.12, 7.61, 9.05], [5.45, 4.93, 3.43], [8.95, 0.79, 10.8], [3.65, 9.59, 7.47], [1.92, 10.27, 5.32], [2.16, 10.35, 1.1], [8.7, 8.26, 1.87], [9.24, 3.95, 3.17], [10.39, 6.54, 2.85], [6.86, 7.68, 11.39], [7.13, 1.15, 1.57], [5.94, 3.5, 1.35], [2.18, 8.7, 3.18]], "W": [[4.64, 1.81, 2.75], [7.78, 3.95, 8.81], [0.33, 11.3, 3.33], [6.33, 0.55, 4.58], [10.86, 11.32, 6.0], [0.74, 9.32, 7.44], [0.52, 5.52, 9.96], [6.47, 1.93, 10.3], [0.61, 9.69, 10.17], [9.45, 8.76, 6.54], [9.17, 10.97, 1.79], [2.65, 7.7, 5.94], [10.39, 4.88, 0.87], [8.87, 5.85, 10.27], [10.38, 2.11, 1.77], [1.7, 1.55, 4.91], [3.14, 5.3, 10.5], [0.45, 6.64, 6.95], [3.71, 6.78, 3.38], [4.58, 8.94, 1.36], [11.28, 9.08, 1.98], [1.22, 3.39, 0.25], [5.97, 4.97, 10.76], [8.31, 3.36, 0.27], [3.22, 2.79, 6.8], [8.42, 3.14, 6.02], [10.47, 3.01, 10.13], [4.62, 9.21, 4.7], [0.58, 3.91, 3.03], [6.62, 6.58, 8.9], [10.45, 7.62, 8.92], [9.43, 9.41, 10.99], [3.95, 2.61, 11.12], [4.43, 0.76, 8.86], [5.83, 6.96, 5.56], [4.76, 3.77, 8.73], [10.42, 4.47, 7.85], [6.36, 7.63, 2.95], [9.09, 1.65, 8.2], [1.94, 0.32, 7.86], [3.53, 10.99, 3.2], [4.36, 6.89, 7.86], [10.23, 5.38, 5.11], [4.04, 0.47, 5.84], [0.02, 8.31, 4.73], [2.22, 7.86, 0.29], [8.92, 1.17, 3.94], [7.28, 11.13, 8.98], [9.29, 9.86, 4.11], [1.9, 2.89, 9.15], [4.65, 0.09, 0.53], [8.55, 6.23, 7.07], [7.66, 5.65, 1.78], [5.54, 9.32, 9.49], [0.02, 0.25, 0.39], [3.32, 4.38, 1.64], [6.3, 1.89, 7.29]]}}, "density": {"method": "The volume that VASP's r²SCAN gave after the learned potential's quench.", "known_error": "Against 31 measured amorphous metals it was 3% high on average, and its root-mean-square error in a change was 9%.", "g_per_cm3": 18.0}}